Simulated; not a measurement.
{"formula": "NiFeN", "space_group": "P4/mmm", "property": "magnetic ground state among collinear orders", "method": {"name": "r²SCAN", "program": "dft", "known_error": "On metals of V to Ni other than oxides and halides in our tests, it told rightly whether a magnet has a net moment or is an antiferromagnet in 82 of 96, made strong magnets' net moments 14% too large on average, and gave moments to 13 of 22 that have no magnetic order. Its competing phases and elements may have used one too. Put on one zero, their energies agreed within 0.13 meV per atom in nine of ten, but about one magnetic run in fifty ended in another state."}, "notes": ["The moments are spins alone, and a site's is that within a sphere whose radius is about 0.4 of its atom's shortest bond.", "Moments that are too large can reverse the polarisation's sign, as they do in iron.", "In our tests r²SCAN made most magnetic metals' net moments too large, a few by over half. A weak moment can be several times too large, and even a large one may not be real."], "caution": "Some of these results are doubtful; see the notes after them.", "structure": {"cell": {"a": 2.805, "c": 3.712}, "sites": [["Ni", "1a", 0, 0, 0], ["Fe", "1d", 0.5, 0.5, 0.5], ["N", "1b", 0, 0, 0.5]], "relaxed_in": "r²SCAN", "starting_structure": "a calculated one from the Materials Project"}, "values": {"magnetic_order": "ferromagnetic", "kind_of_order_is_decided_in_this_method": false, "net_moment_μB_per_formula_unit": 2.88, "magnetisation_T": 1.15, "site_moments_μB": {"Fe": 2.65, "N": 0.09}, "spin_polarisation_at_fermi_level_percent": -24, "list_of_orders": [{"order": "parallel spins", "energy_meV_per_magnetic_atom": 0}, {"order": "spins opposed in 1/4 of the Fe–Fe pairs at 2.81 Å, none at 3.71 Å and half at 3.97 Å", "energy_meV_per_magnetic_atom": 5.4}, {"order": "spins opposed in half of the Fe–Fe pairs at 2.81 Å, all at 3.71 Å and all at 3.97 Å", "energy_meV_per_magnetic_atom": 19.5}, {"order": "spins opposed in all of the Fe–Fe pairs at 2.81 Å, none at 3.71 Å and none at 3.97 Å", "energy_meV_per_magnetic_atom": 26}]}, "ground_state": {"method": "r²SCAN", "program": "dft", "energy_above_hull_meV_per_atom": 97}, "notes_on_the_results": {"notes": ["By their coarse meshes of k-points, the list's energies can be several meV off.", "The polarisation is averaged over about 0.1 eV, and is negative since it favours the minority spin.", "The magnetic order is undecided, since the lowest states are too close to rank with confidence. One of them has opposed spins and no net moment, and the values are for another. The pairs that N bridges at over 140° are Fe–N–Fe at 3.97 Å (180°).", "This is the lowest state found from nine collinear starts. The list's distances and energies, per Fe, are from rougher runs with fewer k-points, on the structure relaxed from parallel spins. With the two compared states relaxed and with the full k-points, the best other state lies 2.3 meV per Fe higher. The list leaves out further states, from +26 up."]}}